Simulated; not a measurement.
{"material": "amorphous SiO₂/largely crystalline HfO₂ with an oxide layer of 75% Sn and 25% Ag", "family": "dipole layers between amorphous silica and largely crystalline hafnia", "design": {"dopant": "Sn", "codopant": "Ag", "share": 25}, "added_cations_1e14_per_cm2": {"Ag": 1.81, "Sn": 5.44}, "method": "Learned potentials made this structure. NEP89 quenched the two films, and PET-MAD relaxed them, and then, with every mass set to 25 u, melted the middle of the stack at 5000 K, held it at 3200 K for 4.5 ps, cooled it to 1400 K in 9 ps and then to 100 K, and relaxed it. r²SCAN at 500 eV (PAW, Γ point, dipole correction) then relaxed it for up to 12 steps, towards 0.12 eV/Å. Atoms tagged 0 stayed where the potentials put them, and those tagged 2 moved as one body. The undoped stacks' and crystalline oxides' values were calculated beforehand in the DFT code, with the same PAW files. A threshold shift is the vacuum step of a blank, which is the same stack with a layer of HfO₂, less this stack's.", "check_against_measurements": "This method missed its check: for six elements, differences between mean shifts were 0.32 V off, where 0.25 was allowed and predicting no change gives 0.44. That supports a large change's direction, and not its size. The other quantities are unchecked. No measured shift was compared for Ag. No measured shift was compared for Sn.", "limits": "There is no silicon channel, gate metal or fixed charge, and the layer was put at the interface by hand. The potentials have no explicit long-range electrostatics. PET-MAD's energies favour large dipoles more than r²SCAN's do, so it probably exaggerates differences between layers. The slab's free faces can set its gap. The melt's height is fixed by an assumed volume for each oxide, which the added thickness mostly repeats.", "note": "This is one small glass. Its step scatters from glass to glass by 0.6 to 1.2 V, depending on the layer, so only the mean of many is a prediction. A state's shares are as the DFT code divides it among the atoms, and another division would give other shares.", "zero_of_the_shifts": "The blank only adds HfO₂ to HfO₂, which should shift nothing, yet its vacuum step lies 0.26 ± 0.05 V from that of the stack with no layer, for an unknown cause. So the zero of these shifts is unsure by about that much, and those from the blank were mostly more negative than the measured ones. This layer's mean shift is negative from the blank and positive from the stack with no layer, so the calculation doesn't show which way it moves a threshold.", "threshold_shift_of_all_cells_V": {"mean": -0.268, "standard_error": 0.071, "cells": 116, "mean_from_the_stack_with_no_layer": 0.018}, "r2SCAN": {"vacuum_step_hafnia_less_silica_eV": -0.33, "slab_gap_eV": 1.297, "highest_filled_state_shares": {"Si": 0.0, "O": 0.42, "Hf": 0.03, "Ag": 0.55, "Sn": 0.01}, "lowest_empty_state_shares": {"Si": 0.02, "O": 0.57, "Hf": 0.02, "Ag": 0.03, "Sn": 0.36}, "threshold_shift_V": -1.286, "largest_force_left_eV_per_angstrom": 0.104, "dopants": {"Ag": {"effective_coordination_number": 3.11, "oxygen_bond_angstrom": 2.341, "share_of_its_oxygens_on_Si": 0.5, "share_of_its_oxygens_on_Hf": 0.62}, "Sn": {"effective_coordination_number": 4.75, "oxygen_bond_angstrom": 2.019, "share_of_its_oxygens_on_Si": 0.36, "share_of_its_oxygens_on_Hf": 0.68}}, "Si_O_Si_bridges": 41, "oxygens_on_one_Si": 14, "O_O_bonds": 0}, "structure_from_the_learned_potentials": {"cell_angstrom": [10.5, 10.5, 29.0], "elements": "Si O Si O O O O O O Si O O O O Si Si O Si O Si O O O O Si O Si Si O O Si O O Si Si Si O O O Si O Si O O O Si Si Si Si O O O O O O O O O O O Si Si O O Si O O Si O O O O Hf O O O O O O O O O O O Hf Hf Hf O Hf O O O O O Hf Hf O O Hf O Hf O O O Hf O O O O Hf Hf O O Hf O O O O Hf Hf O O Hf Hf O O Hf O O Hf O O O Hf Hf O O O Hf O Hf O Hf O Ag Sn O O Sn O Sn O O Sn O Sn O Ag O O O O O O Sn", "tags": "111010101100101011100001100001100000100110101101111001101110001000011100111121222112111212221112212122221211222122212111211211122111122112212222111111111111111111111", "positions_angstrom": [[4.006, 9.737, 11.813], [10.09, 1.368, 10.375], [8.195, 7.482, 13.321], [9.895, 1.526, 6.282], [3.344, 3.12, 12.71], [2.95, 8.216, 5.56], [9.565, 8.293, 13.729], [3.954, 6.67, 8.985], [8.346, 1.394, 12.241], [8.838, 2.317, 10.993], [7.539, 0.433, 5.514], [5.524, 9.154, 5.485], [1.605, 7.493, 11.818], [8.316, 4.594, 7.926], [6.723, 9.007, 10.937], [4.426, 3.384, 8.808], [1.9, 2.433, 10.57], [7.3, 4.207, 9.141], [9.298, 3.721, 11.703], [0.412, 2.685, 6.825], [1.203, 8.597, 7.471], [1.874, 0.763, 8.449], [1.94, 2.366, 6.409], [7.521, 5.263, 10.375], [6.1, 0.814, 16.254], [10.326, 4.081, 6.26], [7.068, 9.426, 5.955], [8.041, 10.284, 8.555], [0.317, 2.795, 8.454], [5.958, 8.122, 9.812], [2.91, 7.276, 16.387], [9.375, 7.399, 7.505], [2.1, 6.208, 7.054], [9.219, 7.242, 5.888], [4.06, 9.236, 6.214], [2.875, 1.327, 7.259], [3.401, 9.162, 13.229], [3.12, 4.274, 8.479], [8.546, 5.795, 5.563], [8.686, 5.234, 11.532], [7.392, 7.734, 14.685], [1.636, 7.568, 6.281], [5.63, 9.781, 11.847], [5.764, 4.244, 8.454], [7.724, 2.8, 9.905], [3.325, 2.298, 11.317], [8.265, 1.59, 6.39], [4.444, 8.188, 9.223], [0.697, 6.938, 10.624], [4.485, 2.928, 10.373], [7.648, 10.076, 10.099], [0.289, 7.352, 5.355], [3.415, 0.221, 6.216], [9.916, 6.124, 11.066], [3.605, 8.929, 10.435], [9.588, 9.929, 8.219], [8.242, 5.888, 12.943], [3.496, 0.749, 11.659], [3.676, 8.732, 16.537], [7.849, 1.303, 7.969], [10.303, 8.498, 8.269], [2.657, 5.803, 8.529], [1.5, 5.972, 9.617], [7.112, 9.356, 7.587], [8.732, 4.411, 6.382], [4.313, 8.902, 7.766], [8.168, 8.371, 5.354], [0.943, 1.734, 9.47], [2.66, 9.079, 19.068], [0.105, 8.228, 9.828], [4.19, 2.051, 7.905], [7.878, 3.098, 5.889], [7.466, 9.796, 18.494], [0.159, 9.573, 16.213], [2.45, 4.675, 18.643], [8.623, 8.228, 17.555], [0.612, 4.256, 23.645], [7.664, 0.622, 20.003], [4.114, 4.257, 23.645], [0.613, 9.506, 23.646], [9.365, 1.847, 21.636], [3.916, 6.024, 16.328], [1.608, 5.089, 13.58], [7.614, 9.505, 23.645], [1.718, 3.356, 14.395], [3.923, 10.406, 18.172], [5.959, 7.243, 19.643], [4.115, 9.505, 23.646], [2.163, 7.05, 19.482], [5.864, 9.823, 21.826], [5.862, 1.85, 21.636], [9.365, 9.822, 21.825], [2.16, 7.674, 14.954], [4.304, 3.564, 20.267], [0.031, 1.156, 16.027], [2.363, 8.355, 23.216], [4.11, 7.065, 23.583], [1.633, 3.899, 16.293], [9.365, 3.106, 23.218], [8.98, 0.509, 14.908], [4.114, 5.69, 22.115], [7.616, 4.256, 23.646], [7.616, 7.064, 23.586], [4.115, 1.816, 23.593], [9.376, 1.905, 19.421], [2.364, 4.574, 21.827], [7.745, 3.089, 19.396], [6.743, 3.533, 13.216], [9.365, 4.57, 21.823], [5.864, 3.105, 23.219], [9.365, 8.354, 23.217], [9.506, 5.61, 17.793], [0.614, 7.064, 23.59], [4.115, 0.443, 22.12], [2.358, 7.101, 21.632], [4.111, 6.486, 19.859], [0.615, 1.815, 23.592], [10.01, 2.611, 17.408], [8.742, 8.986, 15.633], [0.73, 9.775, 18.393], [2.366, 1.853, 21.638], [9.342, 0.322, 18.005], [9.223, 6.986, 19.337], [2.364, 3.107, 23.22], [4.106, 0.85, 19.961], [0.614, 0.583, 19.912], [2.643, 2.725, 19.779], [5.865, 4.573, 21.828], [5.865, 7.098, 21.634], [5.832, 2.516, 19.459], [1.774, 7.047, 17.494], [7.472, 5.911, 19.909], [5.557, 3.915, 17.865], [7.615, 0.44, 22.118], [0.614, 5.692, 22.116], [7.051, 9.99, 16.332], [5.512, 8.97, 18.618], [7.614, 1.814, 23.588], [0.616, 0.442, 22.119], [0.533, 5.871, 19.976], [7.616, 5.689, 22.116], [9.367, 7.098, 21.634], [5.864, 8.355, 23.216], [2.365, 9.826, 21.829], [7.525, 4.708, 17.532], [3.726, 4.125, 17.1], [10.138, 2.77, 14.546], [7.7, 8.388, 19.885], [2.632, 6.748, 13.288], [0.561, 3.174, 19.658], [2.852, 10.021, 15.17], [4.551, 0.499, 15.883], [7.66, 8.164, 11.916], [0.504, 4.357, 17.998], [1.706, 1.117, 14.647], [4.941, 4.141, 13.609], [0.289, 8.248, 19.508], [9.856, 9.965, 12.233], [2.08, 0.261, 17.127], [3.425, 2.238, 17.991], [5.966, 1.018, 17.911], [4.454, 5.979, 13.055], [6.751, 2.047, 15.464], [3.83, 3.522, 15.125], [8.169, 2.256, 14.055]]}, "structure_after_r2SCAN": {"cell_angstrom": [10.5, 10.5, 29.0], "elements": "Si O Si O O O O O O Si O O O O Si Si O Si O Si O O O O Si O Si Si O O Si O O Si Si Si O O O Si O Si O O O Si Si Si Si O O O O O O O O O O O Si Si O O Si O O Si O O O O Hf O O O O O O O O O O O Hf Hf Hf O Hf O O O O O Hf Hf O O Hf O Hf O O O Hf O O O O Hf Hf O O Hf O O O O Hf Hf O O Hf Hf O O Hf O O Hf O O O Hf Hf O O O Hf O Hf O Hf O Ag Sn O O Sn O Sn O O Sn O Sn O Ag O O O O O O Sn", "tags": "111010101100101011100001100001100000100110101101111001101110001000011100111121222112111212221112212122221211222122212111211211122111122112212222111111111111111111111", "positions_angstrom": [[3.996, 9.726, 11.753], [10.06, 1.33, 10.327], [8.124, 7.393, 13.228], [9.895, 1.526, 6.282], [3.348, 2.803, 12.744], [2.95, 8.216, 5.56], [9.467, 8.197, 13.698], [3.954, 6.67, 8.985], [8.273, 1.352, 12.151], [8.809, 2.277, 10.932], [7.539, 0.433, 5.514], [5.524, 9.154, 5.485], [1.623, 7.388, 11.774], [8.316, 4.594, 7.926], [6.717, 8.961, 10.903], [4.426, 3.384, 8.808], [1.866, 2.411, 10.579], [7.289, 4.198, 9.128], [9.298, 3.673, 11.62], [0.412, 2.685, 6.825], [1.203, 8.597, 7.471], [1.874, 0.763, 8.449], [1.94, 2.366, 6.409], [7.5, 5.241, 10.358], [5.847, 0.774, 16.094], [10.326, 4.081, 6.26], [7.068, 9.426, 5.955], [8.041, 10.284, 8.555], [0.317, 2.795, 8.454], [5.967, 8.113, 9.75], [2.687, 7.172, 16.176], [9.375, 7.399, 7.505], [2.1, 6.208, 7.054], [9.219, 7.242, 5.888], [4.06, 9.236, 6.214], [2.875, 1.327, 7.259], [3.277, 9.431, 13.167], [3.12, 4.274, 8.479], [8.546, 5.795, 5.563], [8.681, 5.182, 11.49], [7.2, 7.687, 14.501], [1.636, 7.568, 6.281], [5.624, 9.647, 11.882], [5.764, 4.244, 8.454], [7.685, 2.778, 9.864], [3.326, 2.238, 11.24], [8.265, 1.59, 6.39], [4.445, 8.174, 9.213], [0.668, 6.906, 10.584], [4.453, 3.031, 10.387], [7.617, 10.074, 10.088], [0.289, 7.352, 5.355], [3.415, 0.221, 6.216], [9.88, 6.108, 11.013], [3.596, 8.815, 10.449], [9.588, 9.929, 8.219], [8.231, 5.796, 12.91], [3.656, 0.695, 11.221], [3.342, 8.687, 16.257], [7.849, 1.303, 7.969], [10.303, 8.498, 8.269], [2.657, 5.803, 8.529], [1.463, 5.942, 9.572], [7.112, 9.356, 7.587], [8.732, 4.411, 6.382], [4.313, 8.902, 7.766], [8.168, 8.371, 5.354], [0.926, 1.721, 9.464], [2.388, 9.01, 18.84], [0.11, 8.225, 9.821], [4.19, 2.051, 7.905], [7.878, 3.098, 5.889], [7.173, 9.748, 18.319], [-0.082, 9.483, 16.068], [2.176, 4.666, 18.506], [8.353, 8.172, 17.41], [0.326, 4.186, 23.437], [7.374, 0.587, 19.793], [3.828, 4.187, 23.437], [0.327, 9.436, 23.438], [9.079, 1.777, 21.428], [3.8, 6.016, 16.336], [1.324, 4.708, 13.133], [7.328, 9.434, 23.437], [1.53, 3.198, 14.309], [3.644, 10.363, 18.005], [5.674, 7.183, 19.436], [3.829, 9.435, 23.437], [1.893, 6.958, 19.272], [5.578, 9.752, 21.618], [5.576, 1.779, 21.428], [9.079, 9.752, 21.617], [2.011, 7.286, 14.69], [4.052, 3.51, 20.056], [-0.219, 1.085, 15.951], [2.077, 8.285, 23.008], [3.824, 6.995, 23.375], [1.392, 3.94, 16.127], [9.079, 3.035, 23.01], [8.755, 0.437, 14.773], [3.828, 5.62, 21.907], [7.33, 4.186, 23.438], [7.33, 6.994, 23.378], [3.829, 1.745, 23.384], [9.119, 1.855, 19.236], [2.078, 4.504, 21.619], [7.51, 3.063, 19.246], [6.698, 3.494, 13.092], [9.079, 4.499, 21.615], [5.578, 3.035, 23.011], [9.079, 8.284, 23.009], [9.238, 5.57, 17.591], [0.328, 6.993, 23.382], [3.829, 0.373, 21.912], [2.072, 7.031, 21.424], [3.839, 6.432, 19.664], [0.329, 1.744, 23.383], [9.756, 2.586, 17.253], [8.499, 8.922, 15.516], [0.467, 9.676, 18.214], [2.08, 1.782, 21.429], [9.071, 0.285, 17.776], [8.934, 6.93, 19.15], [2.078, 3.037, 23.012], [3.808, 0.792, 19.763], [0.308, 0.501, 19.711], [2.379, 2.685, 19.607], [5.579, 4.503, 21.619], [5.579, 7.028, 21.426], [5.62, 2.469, 19.304], [1.523, 6.992, 17.269], [7.18, 5.861, 19.687], [5.355, 3.835, 17.691], [7.329, 0.37, 21.91], [0.328, 5.622, 21.908], [6.779, 9.942, 16.15], [5.22, 8.933, 18.404], [7.328, 1.744, 23.38], [0.33, 0.372, 21.911], [0.233, 5.793, 19.75], [7.33, 5.619, 21.908], [9.081, 7.028, 21.426], [5.578, 8.285, 23.007], [2.079, 9.756, 21.62], [7.282, 4.661, 17.261], [3.506, 4.119, 17.024], [9.932, 2.704, 14.482], [7.396, 8.345, 19.703], [2.465, 6.279, 13.117], [0.297, 3.117, 19.48], [2.656, 10.072, 14.996], [4.29, 0.495, 15.751], [7.691, 8.06, 11.783], [0.238, 4.333, 17.844], [1.44, 1.07, 14.472], [4.88, 3.887, 13.61], [0.029, 8.163, 19.33], [9.785, 9.956, 12.328], [1.78, 0.271, 16.953], [3.148, 2.218, 17.808], [5.73, 0.987, 17.737], [4.314, 5.647, 12.914], [6.458, 1.98, 15.228], [3.612, 3.515, 15.068], [8.018, 2.185, 13.958]]}, "run_times": ["melt and quench of 2 cells with the learned potential PET-MAD, 64 runs (165 atoms): 2,189 to 5,012 s each on 4 vCPUs (AMD EPYC, Intel Xeon).", "r²SCAN relaxation, 127 runs (165 atoms): 136 to 1,533 s each on 16 vCPUs (AMD EPYC, Intel Xeon).", "HSE06 single point, 4 runs (165 atoms): 758 to 1,166 s each on 16 vCPUs (Intel Xeon)."]}